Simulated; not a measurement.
{"formula": "La2Cu2Au3", "space_group": "Cmcm", "property": "Bader charges", "method": {"name": "r²SCAN, with Bader's analysis of the density", "program": "our DFT code", "known_error": "In our tests on over 100 crystals, our DFT code's and VASP's mean charges of an element differed by 0.01 e in the median, and by about 0.3 e at most, in perchlorates, where our DFT code's match a calculation with all the electrons."}, "notes": ["Sites are numbered by element in the order of the structure's list, and are given only where an element's atoms differ by 0.05 e or more.", "A Bader charge is not an oxidation state: in a salt it's usually smaller, and in an alloy it also counts how the atoms share the space.", "Our own script averages the atoms' charges, and gives any maximum of the density on a bond between two like atoms of a non-metal or metalloid to those atoms.", "Electrons between the atoms, as in an electride, count as an atom's unless the density has a maximum there.", "The values leave out spin–orbit coupling."], "values": {"mean_charges_e": {"La": 1.62, "Cu": -0.07, "Au": -1.03}, "charges_of_unlike_sites_e": {"La1": 1.66, "La2": 1.58, "Au1": -0.98, "Au2": -1.06}, "mean_basin_volumes_Å3": {"La": 21.7, "Cu": 15.2, "Au": 26.2}}, "structure": {"cell": {"a": 4.199, "b": 19.538, "c": 7.434}, "sites": [["La", "4c", 0, 0.062, 0.25], ["La", "4c", 0, 0.8354, 0.25], ["Cu", "8f", 0, 0.3056, 0.5537], ["Au", "4c", 0, 0.2203, 0.25], ["Au", "8f", 0, 0.4336, 0.0601]], "relaxed_in": "r²SCAN", "starting_structure": "a calculated one from the Alexandria database"}, "ground_state": {"method": "r²SCAN", "program": "our DFT code", "energy_above_hull_meV_per_atom": 43, "magnetic_order": "none"}, "run_times": {"this_property": ["Our DFT code, r²SCAN single point with Bader charges (14 atoms, 320 k-points): 25 s on 16 vCPUs (AMD EPYC)."]}}